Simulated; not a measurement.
{"formula": "Pb3(AsO4)2", "space_group": "R-3m", "property": "surface energy and band edges", "of": {"face": "(2 0 -2 5)", "terminations": ["O, with 2 O (out of 3 O) at 0.47 Å, Pb2As (out of Pb3As2) at 0.86 Å, O (out of 3 O) at 1.21 Å and O at 2.10 Å beneath it as cut", "O, with 2 O (out of 3 O) at 0.47 Å, PbAs (out of Pb3As2) at 0.88 Å, O (out of 3 O) at 1.21 Å and O at 2.10 Å beneath it as cut"]}, "method": {"name": "r²SCAN on a slab", "program": "dft"}, "notes": ["The cut isn't flat, but goes round some atoms.", "The cut breaks 10.0 Pb–O (2.34 to 2.62 Å) bonds per nm², besides 13.4 Pb–O (2.77 to 2.88 Å) contacts, for the two new faces together.", "The slab's two sides differ, so its energy and stress are their means, and any pair of numbers is in the order of the terminations.", "The slab is bare and stoichiometric. A learned potential (PET-OMat) chose its cut.", "The values leave out spin–orbit coupling.", "The remaining notes are on the crystal's structure and ground state.", "The gap in r²SCAN is typically 20 to 30% too narrow, by our tests.", "With spin–orbit coupling a gap in r²SCAN is usually too narrow, so it needn't be nearer the real one than the gap without."], "caution": "Some of these results are doubtful; see the notes after them.", "values": {"mean_surface_energy_J_per_m2": null, "ionisation_energy_eV": null, "electron_affinity_eV": null}, "structure": {"cell": {"a": 5.658, "c": 20.4}, "sites": [["Pb", "3a", 0, 0, 0], ["Pb", "6c", 0, 0, 0.2069], ["As", "6c", 0, 0, 0.4044], ["O", "6c", 0, 0, 0.3219], ["O", "18h", 0.1703, 0.8297, 0.0989]], "relaxed_in": "r²SCAN", "starting_structure": "a calculated one from the Materials Cloud three-dimensional crystals database, as copied in the data set Massive Atomic Diversity", "slab": {"atoms": 104, "thickness_A": 16.8, "surface_cell": {"a": 5.66, "b": 16.11, "gamma": 100.1}}}, "ground_state": {"method": "r²SCAN", "program": "dft", "energy_above_hull_meV_per_atom": 22, "magnetic_order": "none"}, "notes_on_the_results": {"notes": ["As cut, the slab has an electric field inside, from a polar cut or from charge that passes between its sides, and it wasn't relaxed. Another termination of this face needn't have one. Such a field tilts a slab's levels, and makes its energy depend on its thickness. So its figures are unreliable, and none is given as a value.", "The remaining notes are on the crystal's structure and ground state.", "The crystal lies 22 meV per atom above another structure of this formula, a measured one (COD 8103732) in space group P2_1/c."], "on_the_method": {"known_error": "None applies, since it gives no value."}}, "run_times": {"this_property": ["The learned potential PET-OMat, first guess at the structure, which DFT may not use (13 atoms): 18 s on 4 vCPUs (Intel Xeon).", "The learned potential PET-OMat, screening and relaxations of candidate slabs, 3 runs (at most 128 atoms): from 2.5 min (1 face) to 10 min (13 faces) on 16 vCPUs (AMD EPYC), summing to 18 min.", "r²SCAN relaxation in a fixed cell, 4 runs (cell with vacuum): from 40 s (104 atoms, 3 k-points, 13 steps) to 81 s (65 atoms, 3 k-points, 14 steps) on 16 vCPUs, summing to 3.8 min.", "r²SCAN single point, 7 runs: from 12 s (65 atoms, 12 k-points, cell with vacuum) to 12 min (104 atoms, 40 k-points, cell with vacuum) on 16 vCPUs, summing to 20 min.", "r²SCAN single point, 3 runs: from 12 s (13 atoms, 96 k-points) to 60 s (39 atoms, 6 k-points, cell with vacuum) on 4 vCPUs (Intel Xeon), summing to 87 s.", "r²SCAN single point with band energies, 2 runs (cell with vacuum): 64 s (65 atoms, 12 k-points, bands at 18 k-points) and 3.4 min (104 atoms, 8 k-points, bands at 22 k-points) on 16 vCPUs (Intel Xeon).", "r²SCAN single point with band energies, 2 runs (13 atoms, bands at 1 k-point): 4 s (36 k-points) and 5 s (49 k-points) on 4 vCPUs (Intel Xeon).", "HSE06 single point with band energies (13 atoms, 36 k-points, bands at 4 k-points): 20 s on 16 vCPUs (Intel Xeon).", "HSE06 single point (39 atoms, 6 k-points, cell with vacuum): 1.7 min on 16 vCPUs (Intel Xeon).", "Together these used 13 vCPU-hours.", "These runs were for 3 cuts of its faces together."]}}